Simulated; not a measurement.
{"formula": "Na2CaUF8", "space_group": "I-4m2", "property": "vacancy", "of": {"defect": "Na vacancy", "site": ["Na", "2a", 0, 0, 0], "charge": 0}, "method": {"name": "r²SCAN+U (U = 1 eV on uranium) supercell, relaxed in a fixed cell", "program": "dft"}, "notes": ["It is in a ferromagnetic supercell of 72 atoms that repeats every 10.3 Å.", "In the compound the chemical potential of Na is at most its element's, and wherever it is lower, the vacancy costs less by as much.", "Only the neutral defect was calculated, though in a crystal with a gap a charged one may cost less.", "An element's sites are numbered in the order in which the structure lists them.", "The values leave out spin–orbit coupling.", "The remaining notes are on the crystal's structure and ground state.", "The ground state's moments on uranium are the spins alone, without the orbital moments that spin–orbit coupling brings. The real moments on uranium, and their order, may be quite different, or they may vanish.", "An order of f orbitals can distort a crystal far more here than it really does.", "In our tests on UO₂, CeO₂ and CeF₃, the gap in r²SCAN+U was about 1 to 3 eV too narrow (against the measured gaps in Chen and Kaltsoyannis, J. Phys. Chem. C 126, 11426, 2022; Lukens et al., Chemical Science, 2023; and Itoh et al., Journal of Luminescence, 2009).", "With spin–orbit coupling a gap in r²SCAN+U is usually too narrow, so it needn't be nearer the real one than the gap without.", "r²SCAN+U can choose the wrong magnetic order, or give one to a crystal that really has none."], "caution": "The crystal's structure or ground state is in some doubt; see the notes after the results.", "values": {"formation_energy_with_its_atom_put_in_its_element_eV": 4.16, "element_as": "bcc Na (space group Im-3m)", "change_of_net_moment_muB": -1.0}, "structure": {"cell": {"a": 5.473, "c": 10.9}, "sites": [["Na", "2a", 0, 0, 0], ["Na", "2c", 0, 0.5, 0.25], ["Ca", "2b", 0, 0, 0.5], ["U", "2d", 0, 0.5, 0.75], ["F", "16j", 0.2363, 0.2551, 0.6275]], "relaxed_in": "r²SCAN+U (U = 1 eV on uranium)", "starting_structure": "a calculated one from the Alexandria database"}, "ground_state": {"method": "r²SCAN+U", "program": "dft", "energy_above_hull_meV_per_atom": 9, "magnetic_order": "ferromagnetic", "kind_of_order_is_decided_in_this_method": false}, "notes_on_the_results": {"notes": ["Of the sites that DFT relaxed, the cheapest is Na1.", "Relaxing moves the nearest atoms: 8 F by 0.15 Å outwards on average.", "The crystal's gap in r²SCAN+U is 1.92 eV, and the vacancy leaves 1.0 empty states in it, about 1.6 eV above the valence band, and 1.0 holes in the valence band or near it. Further empty levels lie down to about 0.3 eV under the conduction band. Electrons or holes crowd the band of so small a cell, and an estimate of that, 0.08 eV, has been taken off the energy.", "If Na's charge in the crystal is +1, as was assumed, its vacancy leaves one hole. A U can hold it on single atoms, so relaxations were started with it on chosen atoms, and with none chosen. In the lowest, it goes partly to 1 uranium at 3.8 Å from the empty site. The moment within that atom's sphere is 1.5 μB, against 1.7 in the crystal. Of the three starts, two ended in that state. The start on 1 uranium at 6.6 Å didn't finish, and might be lower. No start put a hole on an anion. Other placements may be lower.", "The vacancy is set against the supercell relaxed without it, which lies 0.03 eV above the undistorted crystal. A learned potential (PET-OMat) gave DFT its first guesses, and found no other low minimum by pushing the atoms around this vacancy. Also relaxed: Na2, 0.13 eV higher (its largest move is F's 0.15 Å).", "The remaining notes are on the crystal's structure and ground state.", "The magnetic order is undecided, since the lowest states are too close to rank with confidence.", "An order of the f orbitals strains the crystal by up to 1.1% and shifts atoms by up to 0.03 Å, which is averaged out in the structure that is given."]}, "run_times": {"this_property": ["The learned potential PET-OMat, relaxations of a supercell with a vacancy (71 atoms, 2 defect positions): 54 s on 16 vCPUs (AMD EPYC).", "r²SCAN+U relaxation in a fixed cell, with its SCF unconverged, 3 runs (71 atoms, 9 k-points, spin-polarised): from 9.5 min to 37 min (2 steps) on 16 vCPUs (Intel Xeon), summing to 67 min.", "r²SCAN+U relaxation in a fixed cell, 2 runs (71 atoms, 9 k-points, spin-polarised): 56 min (8 steps) and 82 min (7 steps) on 32 vCPUs (Intel Xeon).", "r²SCAN+U relaxation in a fixed cell, 4 runs (9 k-points, spin-polarised): from 9.8 min (71 atoms, 4 steps) to 42 min (72 atoms, 8 steps) on 16 vCPUs (Intel Xeon), summing to 1.9 h.", "r²SCAN+U single point (12 atoms, 54 k-points, spin-polarised): 60 s on 4 vCPUs (Intel Xeon).", "r²SCAN+U single point, 3 runs (spin-polarised): from 22 s (12 atoms, 162 k-points) to 19 min (71 atoms, 3×3×3 k-mesh) on 16 vCPUs (Intel Xeon), summing to 36 min.", "r²SCAN+U single point (72 atoms, 3×3×3 k-mesh, spin-polarised): 14 min on 32 vCPUs (Intel Xeon).", "Together these used 140 vCPU-hours.", "Its runs, timed or not, include those on the perfect crystal, but not any shared ones behind its element's energy."]}}